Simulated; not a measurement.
{"formula": "GdZnAsO", "space_group": "P4/nmm", "property": "refractive index and optical absorption", "method": {"name": "r²SCAN by independent particles, moved to HSE06's gap, without excitons, local fields, phonons or spin–orbit coupling", "program": "dft", "known_error": "We have no test on magnets, and in our tests on 54 other crystals with direct gaps over 1.2 eV, it missed the refractive index measured below the gap by 3% on average."}, "notes": ["In a magnet one shift for all transitions is crude, and those within an ion's own shell, which colour many such crystals, are missing. r²SCAN misplaces the f levels of Gd, so the transitions from or to them are unreliable.", "The onsets share the error of HSE06's gap. In our tests on 150 semiconductors to which it gave 1 to 4 eV, HSE06 missed the measured gap by 0.3 eV on average, and was up to about 1 eV too narrow in ionic ones.", "The remaining notes are on the crystal's structure and ground state.", "The gap in r²SCAN is typically 20 to 30% too narrow, by our tests.", "r²SCAN can choose the wrong magnetic order, or give one to a crystal that really has none."], "caution": "Some of these results are doubtful; see the notes after them.", "values": {"refractive_index_at_long_wavelengths": 3.0, "electronic_permittivity": 9.01, "refractive_index_at_589_nm": 3.36, "refractive_index_at_589_nm_by_polarisation": {"across c": 3.46, "along c": 3.16}, "birefringence_at_long_wavelengths": 0.161, "birefringence_at_589_nm": 0.296, "abbe_number": null, "onset_of_direct_absorption_at_1_per_μm_eV": 2.4, "onset_above_band_gap_eV": 0.62, "onset_of_direct_absorption_at_10_per_μm_eV": 2.79, "direct_absorption_at_589_nm_per_μm": 0.47, "efficiency_of_an_ideal_solar_cell_0.5_μm_thick_by_direct_absorption_percent": 14.1}, "structure": {"origin_choice": 2, "cell": {"a": 3.967, "c": 8.923}, "sites": [["Gd", "2c", 0.25, 0.25, 0.3738], ["Zn", "2a", 0.75, 0.25, 0], ["As", "2c", 0.25, 0.25, 0.822], ["O", "2b", 0.75, 0.25, 0.5]], "relaxed_in": "r²SCAN", "starting_structure": "a calculated one from the Materials Project"}, "ground_state": {"method": "r²SCAN", "program": "dft", "energy_above_hull_meV_per_atom": 0, "magnetic_order": "antiferromagnetic"}, "notes_on_the_results": {"notes": ["Every transition is moved up by 0.42 eV, which makes the least direct gap 1.78 eV, as in HSE06. That is also its band gap.", "The transition across r²SCAN's least direct gap, at Γ, is weak: its Kane energy 2|p|²/m is 0.08 eV, as a mean over polarisations (0.12 across c and 0.00 along c). That is summed over the 2 transitions within about 0.03 eV of the lowest. The first transition at that point whose mean Kane energy is 1 eV or more lies 0.86 eV higher.", "Direct absorption that is under 1 per μm, but can still matter in a thick piece, begins at the least direct gap of 1.78 eV.", "Some polarisation reaches 1 per μm at 2.26 eV, and at 2.63 eV all of them do, a spread of 0.37 eV. By axis, it is first reached at 2.26 eV across c and 2.63 eV along c.", "Up to 9 eV, the mean ε₂, smoothed, has a peak of 18 at 4.9 eV.", "Light of 589 nm lies above the direct gap, so the index there is the real part of a complex one, which we haven't tested and which can change fast with the wavelength. The mean index rises by 0.4086 from 656 to 486 nm, for an Abbe number of 5.8, which doesn't count, since the crystal absorbs at or near those wavelengths.", "Sunlight (AM1.5G) offers 20.2 mA/cm² above the band gap of 1.78 eV, of which a film 500 nm thick on a mirror, with no reflection at its front, absorbs 10.5. With only the radiative loss of a perfect absorber with that gap, a film's efficiency would be 14.1%."]}, "run_times": {"this_property": ["HSE06 single point with band energies (8 atoms, 64 k-points, bands at 1 k-point, spin-polarised): 40 s on 16 vCPUs (AMD EPYC).", "PBEsol+U single point (8 atoms, 16 k-points, spin-polarised): 7 s on 4 vCPUs (AMD EPYC).", "HSE06 single point (8 atoms, 64 k-points, spin-polarised): 49 s on 16 vCPUs (AMD EPYC).", "r²SCAN single point with independent-particle optics, 2 runs (8 atoms, 294 k-points, spin-polarised): 85 s (1 k-point for the optics, 36 empty bands) and 14 min (53 empty bands) on 4 vCPUs (AMD EPYC).", "Together these used 85 vCPU-minutes."]}}